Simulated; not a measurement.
{"formula": "Tl2Hg3Te4", "space_group": "C2/c", "property": "relaxed structure and ground state", "method": {"name": "rVV10", "program": "VASP 6.6.1", "in_general": "The crystal is relaxed with density functional theory in VASP, a plane-wave PAW code, using rVV10, a nonlocal van der Waals functional, with spin. DFT starts from a learned potential's guess (PET-MAD or PET-OMat) where that lies near the starting structure, and from the starting structure too where the guess goes far. A few collinear magnetic orders are tried wherever a moment survives, and the relaxation keeps the starting symmetry unless such an order lowers it. All this is at 0 K, for perfectly ordered crystals, without zero-point energy, spin–orbit coupling or a Hubbard U. VASP gives the energies, forces and stresses, and our own optimiser moves the atoms and the cell, with the stress corrected for the finite cutoff.", "caveats": ["Spin–orbit coupling, which is left out, may narrow or close this gap. In our tests on 202 insulators with thallium, pooled over methods from PBE and r²SCAN to hybrids and G₀W₀, it took 0.15 eV off the gap in the median, and up to 1.0."]}, "structure": {"cell": {"a": 12.981, "b": 7.61, "c": 14.078, "beta": 118.16}, "sites": [["Tl", "8f", 0.1549, 0.0861, 0.0427], ["Hg", "4e", 0, 0.1421, 0.25], ["Hg", "8f", 0.0562, 0.373, 0.6518], ["Te", "8f", 0.1093, 0.3666, 0.4396], ["Te", "8f", 0.1894, 0.0961, 0.7735]], "relaxed_in": "rVV10", "starting_structure": "a measured one from the Crystallography Open Database", "before_relaxation": {"space_group": "C2/c", "cell": {"a": 12.648, "b": 7.357, "c": 13.701, "beta": 117.48}, "sites": [["Tl", "8f", 0.1516, 0.0912, 0.0383], ["Hg", "4e", 0, 0.1381, 0.25], ["Hg", "8f", 0.0692, 0.3858, 0.6519], ["Te", "8f", 0.1053, 0.3702, 0.4337], ["Te", "8f", 0.185, 0.0987, 0.7702]]}}, "values": {"volume_Å3_per_atom": 34.06, "density_g_per_cm3": 8.24, "formation_energy_eV_per_atom": -0.148, "band_gap_eV": 0.44, "least_direct_gap_eV": 0.44, "magnetic_order": "none"}, "measured": ["Measured at an unlisted temperature: a = 12.648 Å, b = 7.357 Å, c = 13.701 Å and β = 117.48° (Johnsen et al., Chemistry of Materials, 2011; COD 4000819). The relaxed volume is 8.4% larger. In the measured cell, the relaxed fractional coordinates put every atom within 0.19 Å of its measured place."], "notes_on_the_results": {"notes": ["Relaxed Tl₂Hg₃Te₄: space group C2/c, 18 atoms in the primitive cell, 34.06 Å³ per atom, 8.24 g/cm³", "Neighbours: Tl has 5 Te at 3.36 to 4.02 Å, 1 Hg at 3.56 Å and 1 Tl at 3.84 Å [1 more Te at 4.14 Å]. Hg1 has 4 Te (2 at 2.91 and 2 at 2.94 Å) [HgTe₄ tetrahedron, angles 104 to 119°]. Hg2 has 4 Te (2 at 2.75, 1 at 3.37 and 1 at 3.41 Å, the nearest two 165° apart) and 1 Tl at 3.56 Å [HgTe₄, with angles of 73 to 165°]. Te1 has 3 Hg (1 at 2.75, 1 at 2.91 and 1 at 3.37 Å, the nearest two 93° apart) and 2 Tl at 3.39 and 3.68 Å. Te2 has 3 Hg (1 at 2.75, 1 at 2.94 and 1 at 3.41 Å, the nearest two 99° apart) and 3 Tl (1 at 3.36, 1 at 3.42 and 1 at 4.02 Å). The shortest Hg–Hg distance is 3.68 Å.", "DFT ends in this structure both from the starting structure and from a learned potential's guess.", "Formation energy: −0.148 eV per atom, from hcp Tl (space group P6_3/mmc), bcc Hg (space group Im-3m; rVV10 puts this form 18 meV per atom lower than α-Hg) and trigonal Te (space group P3_121).", "Magnetism: no moments survive from a start with parallel spins.", "Band gap (rVV10): 0.44 eV, direct, at Γ. Spin–orbit coupling, which is left out, may narrow or close this gap. In our tests on 202 insulators with thallium, pooled over methods from PBE and r²SCAN to hybrids and G₀W₀, it took 0.15 eV off the gap in the median, and up to 1.0."]}, "run_times": {"this_calculation": ["VASP, rVV10 single point, 4 runs (18 atoms): from 2.1 min (15 k-points, spin-polarised, light settings) to 7.1 min (4×4×4 k-mesh) on 32 vCPUs, summing to 19 min.", "The learned potential PET-OMat, finite-difference Hessian to precondition DFT's relaxation, 3 runs (18 atoms): 11 to 13 s each on 4 vCPUs (AMD EPYC), summing to 36 s.", "VASP, rVV10 relaxation, 3 runs (18 atoms): from 9.8 min (48 k-points, 3 steps) to 12 min (15 k-points, 7 steps) on 32 vCPUs, summing to 33 min.", "VASP, rVV10 single point with band energies (18 atoms, 48 k-points, bands at 88 k-points): 9.2 min on 32 vCPUs (Intel Xeon).", "Together these used 32 vCPU-hours."]}}